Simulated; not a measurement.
{"formula": "BaV2O6·H2O", "space_group": "P2_12_12_1", "property": "the gap and the moments in HISS, a hybrid with two range separations", "method": {"name": "a middle-range hybrid, starting from the crystal as relaxed in r²SCAN", "program": "dft", "run_in": "HISS", "in_general": "HISS has exact exchange only at middle range (Lucero et al., 2012). Spin–orbit coupling and zero-point motion are left out. Allowing for those, in our tests it usually beat HSE06 in main-group semiconductors above 1.5 eV (tetrahedral ones mostly within 0.3), copper and silver halides, and wide-gap ionic crystals, though there it stays too narrow. Narrower gaps were too wide, and transition-metal oxides' by up to 3 eV. The DFT code gives the levels and the moments, and our own scripts find the band edges among them.", "caveats": ["The authors of HISS fitted its three parameters partly to the band gaps of a small set of solids, and this crystal may have been among them."]}, "notes": ["The DFT code calculated the crystal as relaxed in r²SCAN, with no atom moved, in HISS, which has exact exchange only at middle range, on PBE: at most 36%, where two electrons are 0.8 Å apart, and none where they meet or are far apart."], "structure": {"cell": {"a": 7.39, "b": 8.996, "c": 9.797}, "sites": [["Ba", "4a", 0.237, 0.1051, 0.4737], ["V", "4a", 0.0308, 0.7708, 0.6769], ["V", "4a", 0.2215, 0.4971, 0.4918], ["O", "4a", 0.0075, 0.2373, 0.6607], ["O", "4a", 0.0558, 0.5956, 0.5911], ["O", "4a", 0.1023, 0.3818, 0.3954], ["O", "4a", 0.1051, 0.8598, 0.3353], ["O", "4a", 0.1419, 0.6041, 0.0848], ["O", "4a", 0.1573, 0.3734, 0.8896], ["O", "4a", 0.2139, 0.8733, 0.6705], ["H", "4a", 0.0156, 0.8719, 0.2628], ["H", "4a", 0.152, 0.7599, 0.3258]], "relaxed_in": "r²SCAN", "starting_structure": "one from the Crystallography Open Database (Avtamonova et al., Izvestiya Akademii Nauk SSSR, Neorganicheskie Materialy, 1988), to which we added H by geometry"}, "values": {"band_gap_by_HISS_in_eV": 5.45, "excess_of_the_least_direct_gap_over_the_band_gap_by_HISS_in_eV": 0.04}, "notes_on_the_results": {"notes": ["Band gap (HISS): 5.45 eV, indirect, from Γ to the zone-boundary point k = (0.5, 0.5, 0). The least direct gap is 5.49 eV, at Γ. r²SCAN's own gap is 3.53 eV, and its least direct gap is 3.57 eV. Here k is in the reciprocal axes of the conventional cell."]}, "run_times": {"this_calculation": ["HISS single point with band energies (48 atoms, 12 k-points, bands at 7 k-points): 4.5 min on 32 vCPUs (AMD EPYC)."]}}